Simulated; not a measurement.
{"formula": "Sr4As2O", "space_group": "I4/mmm", "property": "point defect", "of": {"defect": "O vacancy"}, "method": {"name": "HSE06 supercell at one k-point, with the atoms held where r²SCAN+rVV10 left them after a search in PBEsol, and corrected for its size", "program": "VASP 6.6.1, with our DFT code for the band gap and the permittivities, and pydefect 0.10.1 for the correction", "known_error": "Seven anion vacancies' levels were 0.5 eV from measured ones on average."}, "notes": ["Charges from +2 to 0 were calculated, in a supercell of 56 atoms whose images lie 9.7 Å apart. There, at one mean-value k-point, away from Γ, VASP relaxed five defect structures with PBEsol, and then, with r²SCAN+rVV10, the best at each charge that the defect held. A relaxation stops, often at its first step in the second functional, once it is predicted to gain under 4 meV more in the first or 8 meV in the second, and that gain is counted. One that runs out of steps may have up to 50 meV left. The size correction (after Kumagai and Oba) uses a static permittivity of 25 to 44 by axis.", "The remaining notes are on the crystal's structure and ground state.", "The gap in r²SCAN+rVV10 is typically 20 to 30% too narrow, by our tests."], "caution": "Some of these results are doubtful; see the notes after them.", "values": {"host_band_gap_eV": 1.83, "stable_charges": [2, 1, 0], "further_charges_may_be_stable": true, "transition_levels": [{"charges": "+2/+1", "above_valence_band_eV": 0.1, "below_conduction_band_eV": 1.73}, {"charges": "+1/0", "above_valence_band_eV": 1.53, "below_conduction_band_eV": 0.3}]}, "structure": {"cell": {"a": 4.827, "c": 16.284}, "sites": [["Sr", "4c", 0, 0.5, 0], ["Sr", "4e", 0, 0, 0.1731], ["As", "4e", 0, 0, 0.364], ["O", "2a", 0, 0, 0]], "relaxed_in": "r²SCAN+rVV10", "starting_structure": "a calculated one from the Materials Project"}, "ground_state": {"method": "r²SCAN+rVV10", "program": "our DFT code", "energy_above_hull_meV_per_atom": 0, "magnetic_order": "none"}, "notes_on_the_results": {"notes": ["VASP then ran HSE06 on three of the defect's structures and on the perfect cell, with the atoms held. Those are the states that were stable in r²SCAN or might become so, and the hybrid hasn't tested any other charge. The valence-band top is the perfect cell's highest level, moved by r²SCAN's step from its k-point to the true top, and the gap of 1.8 eV is HSE06's by our DFT code.", "As the Fermi level rises through the gap, the defect's charge goes from +2 to +1, then 0. (+2/+1) lies 0.10 eV above the valence-band top and 1.73 eV below the conduction-band bottom. (+1/0) lies 1.53 eV above the valence-band top and 0.30 eV below the conduction-band bottom. No negative state was found to be stable in the gap.", "Counting from the valence-band top, the study from r²SCAN+rVV10's energies, in the same gap, has (+2/+1) at 0.04 eV; (+1/0) at 1.59 eV.", "At a charge of +2, its 6 nearest Sr (at first 2.41 to 2.82 Å away) move about 0.15 Å outwards. At a charge of +1, with one unpaired electron and 84% of the atoms' spin on six Sr, its 6 nearest Sr (at first 2.41 to 2.82 Å away) move about 0.1 Å outwards. At a charge of 0, its 6 nearest Sr (at first 2.41 to 2.82 Å away) move about 0.05 Å outwards.", "No run was made at a negative charge, since the search stops where PBEsol shows no level of the defect's own for more electrons, so such a state isn't ruled out. That near the valence-band top, and at so high a charge, (+2/+1) may not lie in the gap at all, given the error of the correction for the cell's size."]}, "run_times": {"this_property": ["Our DFT code, r²SCAN single point, 2 runs (7 atoms): 6 s (75 k-points) and 7 s (243 k-points) on 4 vCPUs (AMD EPYC).", "Our DFT code, r²SCAN single point with band energies, 2 runs (7 atoms, 75 k-points): 6 s (bands at 6 k-points) and 13 s (bands at 39 k-points) on 4 vCPUs (AMD EPYC).", "Our DFT code, HSE06 single point with band energies (7 atoms, 75 k-points, bands at 1 k-point): 24 s on 16 vCPUs (AMD EPYC).", "Our DFT code, r²SCAN single point with band energies (7 atoms, 147 k-points, bands at 4 k-points): 8 s on 4 vCPUs (AMD EPYC).", "Our DFT code, r²SCAN DFPT Γ-point phonons, permittivity and Born charges with their ground state (7 atoms, 72 k-points, further k-points of its own for the field's response): 18 s on 16 vCPUs (AMD EPYC).", "Our DFT code, r²SCAN DFPT Γ-point phonons with their ground state (7 atoms, 392 k-points): 32 s on 16 vCPUs (AMD EPYC).", "pydefect, finite-size charge corrections, 7 runs: 2 to 3 s each on 4 vCPUs (AMD EPYC), summing to 19 s.", "Its runs, timed or not, include those on the perfect crystal, and the semilocal search for the defect's structures."]}}